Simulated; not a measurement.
{"formula": "Al2(SO4)(OH)3Cl·6H2O", "space_group": "C2/c", "property": "spin–orbit splittings at the band edges", "method": {"name": "r²SCAN with spin–orbit coupling", "program": "dft", "known_error": "In our tests on 11 semiconductors with no atom heavier than tellurium, r²SCAN's split-off energies were typically 5% under the measured ones (in Carrier and Wei, arXiv:cond-mat/0403409), while its gaps are usually too narrow, and its spin splittings have had only one test against measurement (Sakano et al., arXiv:1205.3005)."}, "notes": ["The bands, and so the gap, were made self-consistent with spin–orbit coupling, with no atom moved.", "The crystal has an inversion, which with time reversal keeps every level twofold, so no band's spins are split.", "The remaining notes are on the crystal's structure and ground state.", "The gap in r²SCAN+rVV10 is typically 20 to 30% too narrow, by our tests."], "structure": {"cell": {"a": 11.848, "b": 15.985, "c": 7.348, "beta": 125.54}, "sites": [["Al", "8f", 0.1809, 0.1712, 0.3979], ["H", "4e", 0, 0.0706, 0.25], ["H", "8f", 0.0716, 0.2987, 0.4485], ["H", "8f", 0.109, 0.1534, 0.0022], ["H", "8f", 0.1149, 0.2505, 0.0426], ["H", "8f", 0.1485, 0.1034, 0.6905], ["H", "8f", 0.1912, 0.3709, 0.1854], ["H", "8f", 0.2045, 0.435, 0.7093], ["H", "8f", 0.2055, 0.4726, 0.5112], ["S", "4e", 0, 0.6021, 0.25], ["Cl", "4e", 0, 0.9315, 0.25], ["O", "4e", 0, 0.1316, 0.25], ["O", "8f", 0.0349, 0.3449, 0.9424], ["O", "8f", 0.1208, 0.4507, 0.8172], ["O", "8f", 0.1426, 0.28, 0.432], ["O", "8f", 0.1573, 0.1971, 0.1182], ["O", "8f", 0.218, 0.1239, 0.6693], ["O", "8f", 0.252, 0.4318, 0.6342]], "relaxed_in": "r²SCAN+rVV10", "starting_structure": "a calculated one from the Materials Project"}, "values": {"r²SCAN_gap_without_the_coupling_eV": 6.3, "r²SCAN_gap_with_the_coupling_eV": 6.3, "valence_top_at": "Γ", "conduction_bottom_at": "Γ", "valence_spin_splitting_meV": 0, "valence_spin_splitting_coefficient_α_eV_Å": 0, "conduction_spin_splitting_meV": 0, "conduction_spin_splitting_coefficient_α_eV_Å": 0}, "ground_state": {"method": "r²SCAN+rVV10", "program": "dft", "energy_above_hull_meV_per_atom": 0, "magnetic_order": "none"}, "notes_on_the_results": {"notes": ["Without the coupling, neither edge is a threefold level that lies clear of the other bands, so no split-off energy is given."]}, "run_times": {"this_property": ["r²SCAN single point, 2 runs (64 atoms): 10 s (3×3×3 k-mesh) and 28 s (75 k-points) on 16 vCPUs (AMD EPYC).", "r²SCAN single point with band energies, 2 runs (64 atoms, 3×3×3 k-mesh): 10 s (bands at 5 k-points) and 21 s (bands at 34 k-points) on 16 vCPUs (AMD EPYC).", "r²SCAN+SOC single point with band energies (64 atoms, 3×3×3 k-mesh, with a search for the band edges over many further k-points): 38 s on 16 vCPUs (AMD EPYC).", "Together these used 29 vCPU-minutes."]}}